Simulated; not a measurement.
{"formula": "Ba3In8Bi3", "space_group": "Immm", "property": "relaxed structure and formation energy", "method": {"name": "r²SCAN+rVV10", "program": "dft"}, "notes": ["A learned potential took the relaxation's first steps, and DFT finished it. No distortion of lower symmetry was looked for, except any that an order of spins or orbitals brings, so the crystal may be unstable against one.", "The values with spin–orbit coupling rest on a further run, with no atom moved. All the others leave it out.", "The hull is built from a list of measured and predicted phases of these elements, in the same method. Most of those were relaxed by a learned potential and then loosely by DFT, which in a few left the potential's cell as it was.", "Without spin–orbit coupling, which lowers free atoms of Tl, Pb, Bi and Po, the cohesive energy is too high.", "A label such as Ba1 counts that element's sites, in the structure's order.", "The formation energy is relative to bcc Ba, fcc In and rhombohedral Bi.", "Our list of phases has no other structure of this formula, so none was compared."], "values": {"formation_energy_eV_per_atom": -0.487, "energy_above_hull_meV_per_atom": 70, "cohesive_energy_eV_per_atom": 3.02, "band_gap_eV": 0.0, "states_at_fermi_level_per_eV_per_atom": null, "unenhanced_sommerfeld_coefficient_mJ_per_K2_per_mol_of_atoms": null, "density_g_per_cm3": 7.45, "volume_Å3_per_atom": 31.16, "magnetic_order": "none", "formation_energy_with_spin_orbit_eV_per_atom": -0.492, "band_gap_with_spin_orbit_eV": 0.0, "states_at_fermi_level_with_spin_orbit_per_eV_per_atom": null, "dimensions_of_bonding": 3, "is_polar": false, "nearest_neighbours_Å": {"In–In": 2.87, "In–Bi": 3.09, "Ba–Bi": 3.62, "Ba–In": 3.7}, "neighbours": {"Ba1": "12 In (4 at 3.80 and 8 at 3.89 Å) and 4 Bi at 3.95 Å", "Ba2": "4 Bi (2 at 3.62 and 2 at 3.76 Å) and 10 In (4 at 3.70, 4 at 3.71 and 2 at 4.07 Å)", "In1": "3 In at 2.99 Å, 3 Bi (2 at 3.38 and 1 at 3.53 Å) and 4 Ba (2 at 3.70, 1 at 3.80 and 1 at 4.07 Å) [2 more In at 3.96 Å]", "In2": "4 In (1 at 2.87 and 3 at 2.99 Å), 1 Bi at 3.09 Å and 4 Ba (2 at 3.71 and 2 at 3.89 Å)", "Bi1": "4 In at 3.53 Å, 4 Ba at 3.62 Å and 4 Bi at 3.67 Å [cuboctahedron]", "Bi2": "6 In (2 at 3.09 and 4 at 3.38 Å), 2 Bi at 3.67 Å and 4 Ba (2 at 3.76 and 2 at 3.95 Å) [distorted cuboctahedron]"}, "lowest_mixture_of_other_formulas": [{"formula": "BaIn4", "space_group": "I4/mmm", "share_of_atoms": 0.476, "formation_energy_eV_per_atom": -0.516, "structure_is_from": "the Materials Project"}, {"formula": "BaIn2Bi2", "space_group": "P2_1/m", "share_of_atoms": 0.446, "formation_energy_eV_per_atom": -0.538, "structure_is_by_analogy": true}, {"formula": "Ba5In2Bi6", "space_group": "Pbam", "share_of_atoms": 0.077, "formation_energy_eV_per_atom": -0.927, "structure_is_by_analogy": true}], "energy_above_that_mixture_meV_per_atom": 70}, "structure": {"cell": {"a": 4.995, "b": 11.502, "c": 15.186}, "sites": [["Ba", "2a", 0, 0, 0], ["Ba", "4i", 0, 0, 0.327], ["In", "8l", 0, 0.2645, 0.1495], ["In", "8l", 0, 0.3753, 0.3273], ["Bi", "2d", 0.5, 0, 0.5], ["Bi", "4h", 0, 0.2339, 0.5]], "relaxed_in": "r²SCAN+rVV10", "before_relaxation": {"source": "a calculated one from the Alexandria database", "space_group": "Immm", "cell": {"a": 5.144, "b": 11.536, "c": 15.37}, "sites": [["Ba", "2a", 0, 0, 0], ["Ba", "4i", 0, 0, 0.3204], ["In", "8l", 0, 0.2667, 0.1471], ["In", "8l", 0, 0.3725, 0.3289], ["Bi", "2d", 0.5, 0, 0.5], ["Bi", "4h", 0, 0.2228, 0.5]]}}, "notes_on_the_results": {"notes": ["The relaxed crystal is itself among the listed phases, one from Alexandria.", "No moments survive from a start with parallel spins.", "No value is given for the states at the Fermi level or the Sommerfeld coefficient, since the k-mesh may be too coarse for them."], "on_the_method": {"known_error": "On compounds with a large volume per atom in our tests, it missed measured formation enthalpies by 0.06 eV per atom and volumes by 1.7% on average. Its competing phases and elements may have used any of our builds. Put on one zero, their energies agreed within 0.13 meV per atom in nine of ten, but about one magnetic run in fifty ended in another state."}}, "run_times": {"relaxation_and_ground_state": ["The learned potential PET-MAD, first guess at the structure, which DFT may not use (14 atoms): 9 s on 4 vCPUs (AMD EPYC).", "r²SCAN+rVV10 single point, 2 runs (14 atoms): 16 s (81 k-points, light settings) and 18 s (24 k-points, spin-polarised) on 4 vCPUs (AMD EPYC).", "r²SCAN+rVV10 single point, 2 runs (14 atoms): 10 s (81 k-points, spin-polarised, light settings) and 18 s (288 k-points) on 16 vCPUs (AMD EPYC).", "r²SCAN+rVV10 relaxation, 2 runs (14 atoms): 16 s (96 k-points, 6 steps) and 21 s (288 k-points, 4 steps) on 16 vCPUs (AMD EPYC).", "r²SCAN+rVV10 single point with band energies (14 atoms, 135 k-points, bands at 101 k-points): 26 s on 16 vCPUs (AMD EPYC).", "r²SCAN+rVV10 single point with density of states (14 atoms, 60 k-points, 480-point k-mesh for the density of states): 17 s on 16 vCPUs (AMD EPYC).", "r²SCAN+rVV10+SOC single point with density of states (14 atoms, 60 k-points, 480-point k-mesh for the density of states): 52 s on 16 vCPUs (AMD EPYC).", "Together these used 46 vCPU-minutes."]}}